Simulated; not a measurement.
{"property": "binding energies and charge levels of a defect pair", "host": "quartz-type GeO₂", "formula": "GeO2", "space_group": "P3_121", "defect": "Y on a site of Ge next to a vacancy of O", "symbol": "Y_Ge–v_O", "method": "The defects' values and the gaps are calculated by DFT, and not measured. The main ones are the hybrid HSE06's, with PBE0's and r²SCAN's beside them where those were obtained. The program is the DFT code, a plane-wave PAW code, at 420 eV, with one mean-value k-point in each supercell. In every functional the cell is held at r²SCAN's lattice, and the host's sites and the distances between them are r²SCAN's. At each charge r²SCAN relaxed many starts in the small cell (sites, bonds made or broken, spins and random moves), and the best of those in the main cell. HSE06 then relaxed the best few at the charges that might be stable, with further starts where a carrier might settle on one atom. PBE0, whose gap is wider, relaxed HSE06's lowest states again. Charged cells have Kumagai and Oba's correction (Phys. Rev. B 89, 195205), by our own code, with the static permittivity. Band edges are the perfect crystal's in the same functional, a hybrid's from a coarse mesh plus r²SCAN's change to a fine one, and they aren't shifted to the measured gap. As a check of the size, r²SCAN's lowest structures were relaxed again in the large cell. There is no spin–orbit coupling, dispersion term or vibrational energy. Each run's spin is collinear and fixed. Open shells with no net spin were tried only on dangling bonds in a covalent crystal, or where some moments had turned over by themselves. Holes on separate anions were mostly tried only with parallel spins, so their net spin is undecided.", "known_error": "Against 60 measured levels of pairs, most of them in Si and none a deep one in an oxide, this method's HSE06 missed by 0.09 eV on average and by at most 0.42, so close levels or spins may be in the wrong order, and 14 of the 60 came out metastable or at or beyond a band's edge. Against 18 measured binding energies HSE06 missed by 0.21 eV on average and by at most 0.74, nearly always binding too strongly. Other functionals' values weren't checked against measurements. Levels in wide-gap oxides and nitrides are probably less sure, since they move with the share of exact exchange. The large cell moved about 95% of r²SCAN's levels and bindings by 0.09 eV or less, though it tends to move a layered host's further. Searching 61 defects again, with three times the random moves, found a lower state in HSE06 for 5 of them, by 0.2 to 0.5 eV, and at 7 of 183 stable charges.", "definitions": "The two parts are nearest neighbours of their kinds of site, and an interstitial lies beside its partner or on an atom beside it. A binding energy is the separate parts' energy less the pair's, so it's positive where they attract. At a fixed charge the parts share it in the cheapest way that their counted states allow, which may leave a hole (h⁺) or an electron (e⁻) to the crystal. At a given Fermi level each has its own stable charge, and electrons come and go at that level. A neutral defect is the lowest of its neutral state and its charged ones with their carriers given to the crystal, at the band's edge or self-trapped. Each charge has the lowest sites, shape and spin that were found for it, so a level may join states on unlike sites. Levels are thermodynamic. Stable charges, structures and unlabelled values are HSE06's. A level at or just beyond an edge is of a localised state, and may lie inside the real gap, above all where HSE06's is too narrow. Another functional's values are for the same charges, from its own valence band, and may lie outside its own gap. They're left out where no such state was obtained in it, or its lowest isn't counted. A state isn't counted if a carrier has over 30% of its weight spread on the far half of the atoms, so shallow, hydrogen-like levels are missing, and such a donor or acceptor shows as charged across the gap. Nor is one in which the host breaks down at an extreme charge, by joining its anions with more holes than the parts bring or by further atoms leaving their sites, though most that have a milder charge's shape do count, as do most pairs with v_O at +2. Such states weren't searched in full. A state's energy is its cell's less the perfect cell's, with its electrons exchanged at the valence band's top and no reservoir for its atoms. Its nearest atoms are in Å from its middle. An atom's moment is the spin in its share of the cell, which can be a neighbour's dangling bond's. A small v is a vacancy.", "notes_with_values_in_HSE06_unless_they_name_another_method": ["Some of these results are doubtful; see the notes after them."], "band_gap_eV": {"HSE06": 5.47, "PBE0": 6.21, "r2SCAN": 4.22}, "binding_energies": {"at_fixed_charge": [{"reaction": "Y_Ge(0) + v_O(+2) → Y_Ge–v_O(+2)", "binding_eV": {"HSE06": 1.86, "r2SCAN": 1.81}}, {"reaction": "Y_Ge(-1) + v_O(+2) → Y_Ge–v_O(+1)", "binding_eV": {"HSE06": 2.68, "PBE0": 2.68, "r2SCAN": 2.63, "r2SCAN_in_the_large_cell": 2.61}}, {"reaction": "Y_Ge(-1) + v_O(0) → Y_Ge–v_O(-1)", "binding_eV": {"HSE06": 0.35, "PBE0": 0.36, "r2SCAN": 0.4, "r2SCAN_in_the_large_cell": 0.33}}], "by_fermi_level_in_HSE06": [{"fermi_level": "the host's own trapped hole's", "reaction": "Y_Ge(+2) + v_O(+2) + 2 e⁻ → Y_Ge–v_O(+2)", "doubt": "Undecided, since in HSE06 it would move by -2.4 eV with the rearranged states that aren't counted.", "binding_eV": {"HSE06": 0.26}}, {"fermi_level": "mid-gap", "reaction": "Y_Ge(-1) + v_O(0) → Y_Ge–v_O(+1) + 2 e⁻", "binding_eV": {"HSE06": 2.22}}, {"fermi_level": "the conduction band's bottom", "reaction": "Y_Ge(-1) + v_O(0) → Y_Ge–v_O(-1)", "binding_eV": {"HSE06": 0.35}}], "between_neutral_defects_in_HSE06": {"binding_eV": {"HSE06": 2.19}, "with_their_carriers_in_the_crystal": []}}, "stable_charges_in_HSE06": [2, 1, -1], "charge_transition_levels": [{"transition": "(+2/+1)", "above_valence_band_eV": {"HSE06": 0.93, "r2SCAN": 0.14}, "below_conduction_band_in_HSE06_eV": 4.54}, {"transition": "(+1/-1)", "above_valence_band_eV": {"HSE06": 3.67, "PBE0": 4.05, "r2SCAN": 2.74, "r2SCAN_in_the_large_cell": 2.73}, "below_conduction_band_in_HSE06_eV": 1.8}], "levels_of_metastable_charges_between": [{"transition": "(+1/0)", "above_valence_band_eV": {"HSE06": 3.74, "r2SCAN": 2.75}, "below_conduction_band_in_HSE06_eV": 1.72}, {"transition": "(0/-1)", "above_valence_band_eV": {"HSE06": 3.59, "r2SCAN": 2.73}, "below_conduction_band_in_HSE06_eV": 1.88}], "parts_alone": {"Y_Ge": {"stable_charges_in_HSE06": [2, 1, 0, -1], "charge_transition_levels": [{"transition": "(+2/+1)", "above_valence_band_eV": {"HSE06": 0.53, "PBE0": 0.93}, "below_conduction_band_in_HSE06_eV": 4.94}, {"transition": "(+1/0)", "above_valence_band_eV": {"HSE06": 1.12, "PBE0": 1.52}, "below_conduction_band_in_HSE06_eV": 4.35}, {"transition": "(0/-1)", "above_valence_band_eV": {"HSE06": 1.75, "PBE0": 2.15, "r2SCAN": 0.97, "r2SCAN_in_the_large_cell": 0.98}, "below_conduction_band_in_HSE06_eV": 3.72}]}, "v_O": {"stable_charges_in_HSE06": [2, 0], "charge_transition_levels": [{"transition": "(+2/0)", "above_valence_band_eV": {"HSE06": 2.5, "PBE0": 2.9, "r2SCAN": 1.62, "r2SCAN_in_the_large_cell": 1.58}, "below_conduction_band_in_HSE06_eV": 2.97}], "levels_of_metastable_charges_between": [{"transition": "(+2/+1)", "above_valence_band_eV": {"HSE06": 3.19, "r2SCAN": 2.24}, "below_conduction_band_in_HSE06_eV": 2.27}, {"transition": "(+1/0)", "above_valence_band_eV": {"HSE06": 1.81, "r2SCAN": 1.0}, "below_conduction_band_in_HSE06_eV": 3.66}], "levels_at_or_just_beyond_an_edge_in_HSE06": [{"transition": "(0/-1)", "above_valence_band_eV": {"HSE06": 5.76, "PBE0": 6.16, "r2SCAN": 4.67, "r2SCAN_in_the_large_cell": 4.69}, "below_conduction_band_in_HSE06_eV": -0.29, "below_conduction_band_in_PBE0_eV": 0.05}]}}, "states": [{"method": "HSE06", "charge": 2, "stable_for_fermi_levels_eV": [0.0, 0.93], "net_spin_μB": 1, "structure": "One Ge lies between the sites, with 4 O at 1.71 to 1.88 Å. One Y lies between the sites, with 5 O at 1.99 to 2.75 Å. A 2-fold site of O is empty, 3.10 Å from the Ge and 1.28 Å from the Y. A 4-fold site of Ge is empty, 4.48 Å from the Ge and 1.23 Å from the Y. A 4-fold site of Ge is empty, 1.36 Å from the Ge and 2.61 Å from the Y. Those two atoms are 3.94 Å apart. Its largest moments, in μB, are 0.92 on O.", "energy_eV": {"HSE06": 1004.83}, "of_which_Kumagai_Oba_correction_eV": 1.137, "nearest_atoms": ["Ge 1.75 -0.84 -1.64", "Y -1.07 0.89 0.48", "O -1.32 -0.81 2.25", "O 0.95 0.69 -1.89", "O 2.60 -0.94 -0.16", "O 0.48 -1.98 -1.56", "O -2.35 -0.48 -0.30", "O 3.09 -1.06 -2.95", "O -2.21 1.83 1.83"]}, {"method": "HSE06", "charge": 1, "stable_for_fermi_levels_eV": [0.93, 3.67], "net_spin_μB": 0, "structure": "One Ge lies between the sites, with 4 O at 1.71 to 1.88 Å. One Y lies 0.51 Å from a 4-fold site of Ge, with 4 O at 2.04 to 3.00 Å. A 2-fold site of O is empty, 3.11 Å from the Ge and 1.24 Å from the Y. A 4-fold site of Ge is empty, 1.38 Å from the Ge and 2.76 Å from the Y. The two empty sites are 1.75 Å apart. Those two atoms are 4.13 Å apart.", "energy_eV": {"HSE06": 1005.761}, "of_which_Kumagai_Oba_correction_eV": 0.291, "nearest_atoms": ["Ge 1.38 -0.59 -1.53", "Y -1.51 0.32 1.28", "O 2.16 -0.60 -0.01", "O 0.13 -1.75 -1.35", "O 0.57 0.86 -1.98", "O 2.74 -0.84 -2.82", "O -2.58 1.92 1.95", "O -2.75 -0.42 -0.18", "O -2.12 -0.85 2.85"]}, {"method": "HSE06", "charge": 0, "stable_for_fermi_levels_eV": null, "net_spin_μB": 1, "structure": "One O lies between the sites, with 2 Ge at 1.79 to 1.82 Å and 1 Y at 2.62 Å. One Y lies 0.70 Å from a 4-fold site of Ge, with 6 O at 2.07 to 3.01 Å. A 2-fold site of O is empty, 1.65 Å from the O and 1.08 Å from the Y. A 2-fold site of O is empty, 1.21 Å from the O and 3.72 Å from the Y. The two empty sites are 2.79 Å apart. Those two atoms are 2.62 Å apart. Its largest moments, in μB, are 0.52 on Ge and 0.13 on O.", "energy_eV": {"HSE06": 1009.503}, "of_which_Kumagai_Oba_correction_eV": 0}, {"method": "HSE06", "charge": -1, "stable_for_fermi_levels_eV": [3.67, 5.47], "net_spin_μB": 0, "structure": "One Ge lies between the sites, with 3 O at 1.88 to 1.95 Å. One O lies between the sites, with 2 Ge at 1.75 to 1.95 Å and 1 Y at 2.42 Å. One Y lies 0.80 Å from a 4-fold site of Ge, with 5 O at 2.08 to 2.60 Å. A 2-fold site of O is empty, 2.77 Å from the Ge, 1.49 Å from the O and 1.00 Å from the Y. A 4-fold site of Ge is empty, 1.10 Å from the Ge, 1.44 Å from the O and 2.37 Å from the Y. A 2-fold site of O is empty, 1.30 Å from the Ge, 1.41 Å from the O and 3.63 Å from the Y.", "energy_eV": {"HSE06": 1013.091}, "of_which_Kumagai_Oba_correction_eV": 0.228, "nearest_atoms": ["Ge 0.76 -0.63 -1.17", "O 0.54 0.26 0.55", "Y -1.86 0.24 0.83", "O -0.95 -1.37 -0.99", "O -0.03 0.79 -2.11", "Ge 2.09 0.47 1.34", "O -3.43 -0.39 -0.39", "O -2.53 -0.68 2.60", "O -2.82 1.99 1.62", "O 3.58 0.56 0.45"], "next_state_found": {"method": "HSE06", "higher_by_eV": {"HSE06": 0.11}, "net_spin_μB": 0, "structure": "One Y lies on a 4-fold site of Ge, with 3 O at 2.05 to 2.08 Å. A 2-fold site of O is empty, 1.65 Å from the Y."}}], "search": {"charges_tried": [-3, -2, -1, 0, 1, 2, 3], "r2SCAN_relaxations_in_the_small_cell": 386, "r2SCAN_relaxations_in_the_main_cell": 35, "HSE06_relaxations": 19}, "host_crystal": {"lattice": "relaxed in r²SCAN", "primitive_cell_Å": ["4.9865 0.0000 0.0000", "-2.4932 4.3184 0.0000", "0.0000 0.0000 5.6772"], "atoms_Å": ["Ge 2.2495 0.0000 1.8924", "Ge -1.1247 1.9481 3.7848", "Ge 1.3685 2.3703 0.0000", "O -1.2737 3.0090 2.4028", "O 0.5242 1.7109 4.2952", "O 0.7495 3.9169 0.5104", "O 3.2427 0.4015 3.2744", "O 1.2196 1.3094 1.3820", "O 3.0174 2.6075 5.1668"], "static_permittivity_in_r2SCAN_xx_yy_zz": [5.9, 5.9, 6.0], "supercells": {"small": {"atoms": 72, "nearest_image_Å": 10.3}, "main": {"atoms": 126, "nearest_image_Å": 12.4, "matrix": [[0, 1, -2], [2, -1, 0], [-3, -2, 0]], "k_point": [0.23, 0.353, -0.208]}, "large": {"atoms": 270, "nearest_image_Å": 16}}}, "notes_on_the_results": {"notes_with_values_in_HSE06_unless_they_name_another_method": ["Y_Ge–v_O(+2) wasn't searched in full, and its shape wasn't carried to further charges.", "Y_Ge–v_O(-1) has more of the host's atoms off their sites than at +1, so its further carriers may be held by the rearranged host as much as by the defect.", "The search of Y_Ge–v_O(+2) was cut short, or few of its relaxations ended as this defect, so a lower state may be missing.", "Y_Ge–v_O(+3) has a state in which atoms of the host have joined or left their sites to take the further holes, which isn't counted. It would lie under the less positive charges for a Fermi level below 0.49 eV.", "Y_Ge(+2) has another spin within 0.1 eV, so its spin is undecided.", "Y_Ge(+1) has another spin within 0.1 eV, so its spin is undecided.", "In r²SCAN, at some Fermi levels, the atoms of Y_Ge are lower as another defect of charge +3, which isn't counted. There: One Ge lies between the sites, with 5 O at 1.79 to 1.95 Å and 1 Ge at 2.71 Å. One O lies between the sites, with 2 O at 1.43 to 1.48 Å and 1 Y at 2.95 Å. One Y lies 0.73 Å from a 2-fold site of O, with 7 O at 2.00 to 2.95 Å. One O lies between the sites, with 1 Ge at 1.72 Å and 1 Y at 2.00 Å. A 4-fold site of Ge is empty, 1.59 Å from the Ge, 4.27 Å from the O and 1.68 Å from the Y. A 2-fold site of O is empty, 5.96 Å from the Ge, 2.49 Å from the O and 2.76 Å from the Y. A 4-fold site of Ge is empty, 4.66 Å from the Ge, 1.46 Å from the O and 1.64 Å from the Y.", "Y_Ge(+1) has a state in which atoms of the host have joined or left their sites to take the further holes, which isn't counted. It would lie under the less positive charges for a Fermi level below 1.98 eV. The state that is given lies 1.09 eV above it.", "Y_Ge(+2) has a state in which atoms of the host have joined or left their sites to take the further holes, which isn't counted. It would lie under the less positive charges for a Fermi level below 1.50 eV. The state that is given lies 1.35 eV above it.", "The search of Y_Ge(+2) was cut short, or few of its relaxations ended as this defect, so a lower state may be missing.", "Y_Ge(+3) has a state in which atoms of the host have joined or left their sites to take the further holes, which isn't counted. It would lie under the less positive charges for a Fermi level below 1.50 eV.", "In HSE06 the host traps a hole by itself, 0.03 eV from the band's edge, so a further one that a defect holds no more than 0.05 eV deeper isn't counted."]}, "run_times": ["search of many r²SCAN relaxations, four at a time, in the small cell, 11 runs (71 to 72 atoms): 469 to 1,913 s each on 16 vCPUs (AMD EPYC).", "r²SCAN relaxation, in the main cell, 36 runs: 32 to 292 s each on 8 vCPUs (AMD EPYC).", "HSE06 band edges, in the primitive cell (9 atoms): 16 s on 32 vCPUs (AMD EPYC).", "r²SCAN band edges, in the primitive cell, 2 runs (9 atoms): 5 to 15 s each on 32 vCPUs (AMD EPYC).", "HSE06 relaxation, in the main cell, 20 runs: 5 to 18 s each on one H100.", "r²SCAN relaxation, in the large cell, 3 runs: 4 to 6 s each on one H100.", "PBE0 relaxation, in the main cell, 3 runs: 5 to 6 s each on one H100.", "PBE0 band edges, in the primitive cell (9 atoms): 15 s on 32 vCPUs (AMD EPYC)."]}